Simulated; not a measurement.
{"title": "A matched pair for the selective deposition of Mo: Mo(CO)₆, with MeSH as the inhibitor, on W(110) and on Si₃N₄", "precursor": "Mo(CO)₆ [hexacarbonylmolybdenum]", "inhibitor": "MeSH [methanethiol]", "co-reactant": "H₂ [hydrogen]", "series": ["Selective deposition: each precursor, after MeSH [methanethiol], on two surfaces. The first is bare W(110), and the second is amorphous Si₃N₄ with 4.3 NH₂ and 4.3 NH per nm²", "Selective deposition: Mo(CO)₆ [hexacarbonylmolybdenum], after each inhibitor, on two surfaces. The first is bare W(110), and the second is amorphous Si₃N₄ with 4.3 NH₂ and 4.3 NH per nm²"], "method": "Plane-wave PAW DFT, on periodic slabs. Learned potentials quenched any glass and proposed the poses and paths, and r²SCAN+rVV10 refined the lowest, so it gives the structures, bond lengths and charges. The other functionals' energies are single points on those structures, with hybrids only where the slab has a gap. A lower pose or path may exist, and only a few sorts of first reaction were searched. On a layer those were up to three sorts at what is left of the surface, and one attack on the inhibitor.", "known_errors": "Such calculations failed our test of whether they predict a measured selectivity. A kinetic rule, which we fixed beforehand, turned their energies into a call of growth on one surface, on the other, or with no selectivity. It was right for 22 of 50 published cases (44%), where always saying “no selectivity” is right for 25. Of the 25 selective cases it got 6 and had 3 backwards, and it called 9 of the other 25 selective. Where all the functionals agreed it was right for 19 of 38. On 24 further cases it got 11, as does that same guess. This tests the slabs, the energies and that rule together, and says nothing of any one energy's accuracy. The simpler comparisons of rates that are given here weren't tested themselves, and neither they nor the methods' agreement should be read as a forecast of whether or where a film grows. Each surface is one small, ideal patch, which is taken to stay as it is. A rate is that of the most reactive site that was found, however scarce, so a face with few such sites can seem as reactive as one with many. Steps, grain boundaries, dirt, later reactions, the precursor's decomposition in the gas and the growth of nuclei are left out, so a ratio of first steps' rates isn't a film's selectivity. This method's transition states missed our check against measurements: r²SCAN+rVV10 put 18 of 19, mostly of small molecules on silicon and metals, lower against the gas than experiments do, and was off by 0.38 eV on average (76% of their mean size, or 3.7 decades in a rate at 250 °C), and rev-vdW-DF2 by 0.30 eV (59%). A second check judged r²SCAN+rVV10's mean errors by pass marks that we fixed beforehand. Its measurements are mostly of small molecules, and its desorptions mostly of weakly bound ones, near 200 K. The 55 free-energy barriers to desorption from metals were 22% off, mostly too high, which passes, but is no better than guessing one value for all (rev-vdW-DF2 was 30% off, mostly too low, and misses). Without Au and Ag r²SCAN+rVV10's error is 32%, which would miss. The 31 on bare oxides and graphite were 18% off, which passes (rev-vdW-DF2 was 29% off, and misses). The 20 prefactors of desorption were 1.5 decades off, mostly too high, which only just passes, but is no better than guessing one value for all. The 16 free-energy barriers to a first reaction on metals were 26% off, mostly too low, which misses (rev-vdW-DF2 was 26% off, mostly too low, and misses). The 14 free-energy barriers to a layer's decomposition on metals were 51% off, mostly too high, which misses, and is no better than guessing one value for all (rev-vdW-DF2 was 50% off, and misses). The worst was four times too high, in a perfect layer that left its fragments no free site, and 3 more layers gave no value. The 10 chances that a precursor reacts at a collision were 4.2 decades off, too high in 8, which misses, and is no better than guessing one value for all (rev-vdW-DF2 was 4.0 decades off, too high in 8, and misses). About half of those references are our estimates from the dose that saturates a face, whereas the calculation is for its best site. The 12 chances that H₂ or CH₄ reacts at a collision with a metal were 1.6 decades off, too high in 12, which passes (rev-vdW-DF2 was 1.0 decades off, too high in 10, and passes). The 43 full layers' densities were 27% off, which misses. On metals the outcome was right for 42 of 43 molecules that react on heating, and 18 of 27 that leave whole, which misses. Another 5 of its slowest cases hadn't ended. No rate was checked for a precursor of Mo, Ru or Hf, on a native oxide, or for any precursor on a layer. The Si₃N₄ slab isn't in its lowest form. The values here count from the slab as it was prepared, unless they say otherwise.", "definitions": "Energies are electronic ones, in eV, with no zero-point term. A binding energy, a top and a reaction energy count from the surface and the molecule apart, and are negative where they lie lower. A reaction's top is its highest saddle, or what stands in for one, and its products may lie higher still. Its barrier is that top above the whole molecule's bound state, as it's given. No barrier was searched between that state and the gas or a path's start, so the desorption barrier is taken as the binding's size. A reaction's values are those of the site where its path was followed, and its product may lie lower at another. A table of the fastest reaction's rates takes each method's own fastest at each temperature. But on a layer each reaction's way in from the gas was followed too, and gives the top where it's the harder step. A layer's loss counts from the intact layer, with any co-reactant apart. It's that of one of the better-held molecules, so a weaker one may go sooner, and the last ones later. A method that has no value for it is given r²SCAN+rVV10's in the fates. Those and the uptakes are a freshly dosed layer's, before any co-reactant. A star marks what is bound to the surface, and ·H a molecule or ligand that has taken up a hydrogen.", "rates": {"about": "Rates are by transition-state theory, from each named method's energies on r²SCAN+rVV10's structures, with a value for each temperature. The spread is the range of the methods' logarithms. rev-vdW-DF2 and optB88-vdW are close kin, so their agreement shows little. Gases are ideal, with their translation, rigid rotation, symmetry number and spin. Calculated vibrations are r²SCAN+rVV10's harmonic ones, of the whole molecule and of the surface's light atoms that it engages. A small imaginary one counts as real, and any under 50 cm⁻¹ is raised to that. Vibrations from the clean face are r²SCAN+rVV10's harmonic ones for the same sort of state without the inhibitor, so they leave out any entropy that crowding takes. Estimated vibrations come from a rule of ours, which turns a gas's rigid motions into soft vibrations and is fitted to calculated ones, so their prefactors are only typical ones. On 919 calculated states, most of them outside that fit, it misses the free energy's thermal part by 12% on average (about 13-fold in a rate at 280 °C), and by far more with bulky ligands, so it's shifted to match a like calculated state where there is one. For a bulky precursor that is bonded or reacting on an insulator's layer, that shift instead comes from fits of ours to how tightly its structure is held, made on about 4,000 calculated states. With each face left out in turn, they miss those states' thermal part by 5% on average (about threefold in a rate at 250 °C). They're less sure in the most crowded states, and at a top that is no saddle. On a conductor's layer the same fits are used, and are less sure, since they were made on insulators. They're corrected there by half of their mean miss on the clean face, for that precursor or else for others. Every site is taken to cover 0.2 nm², to match the calculated one, to ignore its neighbours and to trap each molecule that strikes it while it's empty. Desorption follows from that by detailed balance. “At once” marks a constant over kT/h, about 10¹³ s⁻¹, where this theory fails and no spread is given. A reaction's rate is how fast an unreacted site is converted for good, if that were its only reaction. A product can fall back until its by-product leaves, or until a further step uses it up, which is assumed to take a second. Only the time that a site spends unreacted is counted, so a rate can exceed that step's. A reaction with no barrier, whose product lies below the bound molecule, is taken straight from the gas, with no wait as that molecule, so its rate is an upper limit. A layer's group that leaves as a molecule counts as lost only once it's in the gas. An H atom that splits off an arriving molecule on a metal is assumed not to return. The rate includes the wait for a molecule, so it can't exceed the collisions, and methods that all reach that limit may still differ on the barrier. Tunnelling, other conformers and a weakly bound molecule's free gliding are left out, so the spread isn't the whole error. These are single steps on an ideal face, and not rates of growth.", "celsius": [150, 250, 350], "pressures_Pa": {"precursor": 10, "inhibitor": 100, "co-reactant": 100}}, "surfaces": {"W(110)": {"is": "bare W(110)", "work_function_eV": {"r²SCAN+rVV10": 4.99}}, "Si₃N₄": {"is": "amorphous Si₃N₄ with 4.3 NH₂ and 4.3 NH per nm²", "note": "This is one patch of 1.2 nm² of one glass, whose sites differ from each other and from other patches'. Its top has tetrahedra that share an edge, which may be unusually reactive.", "slab's_band_edges_from_the_vacuum_eV": {"r²SCAN+rVV10": {"highest_filled": -4.53, "lowest_empty": -0.76}, "HSE06-D3(BJ)": {"highest_filled": -5.15, "lowest_empty": -0.75}}}}, "precursor_on_the_clean_surfaces": {"W(110)": {"cell": "1.13 nm², 64 atoms before the gas, 3×3 k-points and 540 eV", "doubts": ["Some of these results are doubtful; see the notes after them."], "whole_molecule": {"held_by": "8 bonds between its C and the face's W, 4 bonds between its Mo and the face's W and 4 bonds between its O and the face's W", "shortest_distances_Å": {"its C to the face's W": 2.01, "its Mo to the face's W": 2.74, "its O to the face's W": 2.05}, "its_most_stretched_bond": "Mo–C, by 27%", "bader_charge_of_the_bound_molecule_e": -3.26, "binding_energy_eV": {"r²SCAN+rVV10": -5.52, "rev-vdW-DF2": -4.76, "optB88-vdW": -4.43, "spread": "1.09 eV (20%)"}, "vibrations": "calculated", "desorption": {"log10_prefactor_per_second_at_250_C": 19.9, "log10_rate_constant_per_second": {"r²SCAN+rVV10": [-46.4, -33.7, -25.1], "rev-vdW-DF2": [-37.3, -18.9], "optB88-vdW": [-33.3, -23.1, -16.2]}}}, "fastest_reaction_by_r²SCAN+rVV10_at_250_C": {"equation": "Mo(CO)₆ → Mo(CO)₅* + CO*", "doubts": ["Some of these results are doubtful; see the notes after them."], "sort": "scission of its Mo–CO bond", "lengths_at_its_top_Å": {"Mo–C, parting": 2.58}, "bader_charge_of_the_gas's_atoms_at_its_end_e": -3.26, "reaction_energy_eV": {"r²SCAN+rVV10": -6.22, "rev-vdW-DF2": -5.41, "optB88-vdW": -5.06, "spread": "1.16 eV (19%)"}, "vibrations": "calculated and estimated", "notes_on_the_results": {"doubts": ["A constrained structure stands in for its transition state, so its rate is rough.", "Its reaction energy is that of a lower form of the product, to which no way was calculated."]}}, "notes_on_the_results": {"doubts": ["The bound molecule has a bond far longer than in the gas (Mo–C, by 27%), so it's only loosely called whole."]}}, "Si₃N₄": {"whole_molecule": {"held_by": "1 hydrogen bond between its O and the face's H", "shortest_distances_Å": {"its O to the face's H": 2.25}, "bader_charge_of_the_bound_molecule_e": -0.04, "binding_energy_eV": {"r²SCAN+rVV10": -0.55, "rev-vdW-DF2": -0.41, "optB88-vdW": -0.62, "HSE06-D3(BJ)": -0.67, "ωB97M-V": -0.6, "spread": "0.26 eV (47%)"}, "vibrations": "calculated", "desorption": {"log10_prefactor_per_second_at_250_C": 16.8, "log10_rate_constant_per_second": {"r²SCAN+rVV10": [11.6, 12.6, "at once"], "rev-vdW-DF2": ["at once", "at once", "at once"], "optB88-vdW": [10.7, 11.9, 12.7], "HSE06-D3(BJ)": [10.1, 11.4, 12.3], "ωB97M-V": [10.9, 12.1, 12.8]}}}, "fastest_reaction_by_r²SCAN+rVV10_at_250_C": {"equation": "Mo(CO)₆ → Mo(CO)₅* + CO", "sort": "loss of its CO to the gas", "lengths_at_its_top_Å": {"Mo–C, parting": 2.66, "Mo–N, forming": 2.89}, "reaction_energy_with_the_by_product_in_the_gas_eV": {"r²SCAN+rVV10": -0.04, "rev-vdW-DF2": 0.04, "optB88-vdW": -0.15, "HSE06-D3(BJ)": -0.2, "ωB97M-V": -0.19, "spread": "0.24 eV"}, "desorption_barrier_of_the_by_product_eV": {"r²SCAN+rVV10": 0.32, "rev-vdW-DF2": 0.29, "optB88-vdW": 0.37, "HSE06-D3(BJ)": 0.35, "ωB97M-V": 0.32, "spread": "0.08 eV (25%)"}, "vibrations": "calculated", "log10_prefactor_per_second_at_250_C": 12.6}, "other_reactions": [{"equation": "Mo(CO)₆ → MoC₆O₆(NH₂)*, with what it took from the face in brackets", "doubts": ["Some of these results are doubtful; see the notes after them."], "r²SCAN+rVV10": {"reaction_energy_eV": -0.6}, "notes_on_the_results": {"doubts": ["Its reaction energy is that of a lower form of the product, to which no way was calculated."]}}]}}, "inhibitor_on_the_clean_surfaces": {"W(110)": {"cell": "1.13 nm², 64 atoms before the gas, 3×3 k-points and 510 eV", "whole_molecule": {"held_by": "2 bonds between its S and the face's W", "shortest_distances_Å": {"its S to the face's W": 2.42}, "bader_charge_of_the_bound_molecule_e": -0.2, "binding_energy_eV": {"r²SCAN+rVV10": -1.9, "rev-vdW-DF2": -1.64, "optB88-vdW": -1.55, "spread": "0.35 eV (18%)"}, "vibrations": "calculated", "desorption": {"log10_prefactor_per_second_at_250_C": 17.4, "log10_rate_constant_per_second": {"r²SCAN+rVV10": [-4.1, 0.1, 2.8], "rev-vdW-DF2": [-1.0, 2.6, 4.9], "optB88-vdW": [0.1, 3.4, 5.6], "spread": [4.2, 3.3, 2.8]}}}, "fastest_reaction_by_r²SCAN+rVV10_at_250_C": {"equation": "MeSH → SMe* + H*, by S–H scission", "doubts": ["Some of these results are doubtful; see the notes after them."], "sort": "scission of its S–H bond", "bader_charge_of_the_gas's_atoms_at_its_end_e": -1.07, "vibrations": "calculated", "notes_on_the_results": {"doubts": ["No barrier was found on the path to its product, so its rate is an upper limit."]}}, "other_reactions": [{"equation": "MeSH → CH₃S* + H*, by C–H scission"}]}, "Si₃N₄": {"whole_molecule": {"held_by": "1 hydrogen bond between its H and the face's N and 1 hydrogen bond between its S and the face's H", "shortest_distances_Å": {"its H to the face's N": 1.98, "its S to the face's H": 2.46}, "bader_charge_of_the_bound_molecule_e": -0.04, "binding_energy_eV": {"r²SCAN+rVV10": -0.61, "rev-vdW-DF2": -0.58, "optB88-vdW": -0.67, "HSE06-D3(BJ)": -0.7, "ωB97M-V": -0.57, "spread": "0.13 eV (21%)"}, "vibrations": "calculated", "desorption": {"log10_prefactor_per_second_at_250_C": 16.0, "log10_rate_constant_per_second": {"r²SCAN+rVV10": [9.8, 11.0, 11.8], "rev-vdW-DF2": [10.3, 11.4, 12.1], "optB88-vdW": [9.2, 10.5, 11.3], "HSE06-D3(BJ)": [8.8, 10.2, 11.1], "ωB97M-V": [10.3, 11.4, 12.1], "spread": [1.5, 1.2, 1.0]}}}, "fastest_reaction_by_r²SCAN+rVV10_at_250_C": {"equation": "NH₂* + MeSH → SMe* + NH₃", "sort": "condensation of its S–H with the face's N–H group", "lengths_at_its_top_Å": {"S–H, parting": 2.28, "H–N, forming": 1.03, "Si–S, forming": 2.82}, "desorption_barrier_of_the_by_product_eV": {"r²SCAN+rVV10": 0.56, "rev-vdW-DF2": 0.53, "optB88-vdW": 0.58, "HSE06-D3(BJ)": 0.58, "ωB97M-V": 0.57, "spread": "0.05 eV (9%)"}, "vibrations": "calculated", "log10_prefactor_per_second_at_250_C": 11.8}, "other_reactions": [{"equation": "MeSH → SMe* + H*, by S–H scission, opening one of the face's Si–N bonds", "notes_on_the_results": {"doubts": ["At 250 °C its product mostly falls back."]}}]}}, "inhibitor_layers": {"W(110)": {"form": "a layer of CH₃S from MeSH, held by S–W bonds (MeSH → CH₃S* + ½ H₂)", "doubts": ["Some of these results are doubtful; see the notes after them."], "molecules_in_the_cell": 12, "molecules_per_nm2": 8.1, "height_Å": 4.1, "bonds_to_the_face": {"S–W": {"for_each_molecule": 2.9, "mean_Å": 2.52}}, "share_of_the_face_hidden_from_above": 0.99, "widest_opening_from_above_Å": 0.6, "widest_opening_with_one_missing_Å": 1.8, "energy_of_adding_the_first_eV": {"r²SCAN+rVV10": -2.57, "rev-vdW-DF2": -2.37, "optB88-vdW": -2.31, "spread": "0.26 eV (10%)"}, "loss_by_heat": {"equation": "CH₃S* → CH₃* + S*", "doubts": ["Some of these results are doubtful; see the notes after them."], "reaction_energy_eV": {"r²SCAN+rVV10": 0.14, "rev-vdW-DF2": 0.19, "optB88-vdW": 0.24, "spread": "0.10 eV (71%)"}, "vibrations": "calculated and estimated", "log10_rate_of_crossing_its_top_per_molecule_per_second": {"r²SCAN+rVV10": [3.7, 5.5, 6.7], "rev-vdW-DF2": [3.7, 5.5, 6.7], "optB88-vdW": [2.6, 4.6, 5.9], "spread": [1.1, 0.9, 0.8]}, "notes_on_the_results": {"doubts": ["By r²SCAN+rVV10 at 250 °C its product mostly falls back, so its rate of crossing is an upper limit on its decomposing by this path.", "A stretch of its way has no located saddle, and a higher one may lie there.", "In CH₃S* → CH₃* + S* nothing was followed to the gas. Its products lie where the path ended, which may be far above their lowest places. So the molecule may decompose nearly as fast as it crosses that top."]}}, "loss_by_H₂": {"equation": "CH₃S* + H₂ → MeSH + H*", "doubts": ["Some of these results are doubtful; see the notes after them."], "reaction_energy_with_the_by_product_in_the_gas_eV": {"r²SCAN+rVV10": 0.77, "rev-vdW-DF2": 0.73, "optB88-vdW": 0.74, "spread": "0.04 eV (5%)"}, "vibrations": "calculated", "log10_rate_per_molecule_per_second": {"r²SCAN+rVV10": [-11.7, -8.7, -6.6], "rev-vdW-DF2": [-11.8, -8.8, -6.7], "optB88-vdW": [-12.7, -9.5, -7.3], "spread": [1.0, 0.8, 0.7]}, "notes_on_the_results": {"doubts": ["A stretch of its way has no located saddle, and a higher one may lie there.", "The layer is crowded, in that its weakest molecule gains 1.6 eV less than a lone one in r²SCAN+rVV10. Any one molecule's loss can relieve that, so a fast loss may only thin the layer."]}}, "notes_on_the_results": {"doubts": ["The program warned of the cell with 10 molecules (density in vacuum).", "The program warned of the cell with 11 molecules (density in vacuum).", "The program warned of the cell with 12 molecules (density in vacuum).", "The program warned of the cell with 13 molecules (density in vacuum).", "The program warned of the layer with a hole (density in vacuum)."]}}, "Si₃N₄": {"form": "a layer of CH₃S from MeSH, held by S–Si bonds, in place of some of the face's NH₂ (MeSH + NH₂* → CH₃S* + NH₃)", "molecules_in_the_cell": 4, "molecules_per_nm2": 3.4, "height_Å": 2.1, "bonds_to_the_face": {"S–Si": {"for_each_molecule": 1.0, "mean_Å": 2.16}}, "share_of_the_face_hidden_from_above": 0.61, "widest_opening_from_above_Å": 3.7, "widest_opening_with_one_missing_Å": 5.1, "face's_protons_left_in_the_cell": {"N–H": 7}, "energy_of_adding_the_first_eV": {"r²SCAN+rVV10": -0.2, "rev-vdW-DF2": -0.24, "optB88-vdW": -0.26, "HSE06-D3(BJ)": -0.36, "ωB97M-V": -0.22, "spread": "0.16 eV (80%)"}, "notes_on_the_results": {"doubts": ["By r²SCAN+rVV10 this form wouldn't be taken up in 100 s at 100 Pa and then stay for a second, between 100 and 300 °C, so the layer may not form."]}}}, "precursor_on_a_full_layer": {"W(110)": {"note": "These take the layer as given, though r²SCAN+rVV10 doesn't show it to stay at 150 or 250 or 350 °C.", "cell": "1.48 nm², with 144 atoms in the slab and its layer, 2×2 k-points and a cutoff of 540 eV", "whole_molecule": {"held_by": "no bond or hydrogen bond, going by distances", "shortest_distances_Å": {"its O to an inhibitor's H": 2.64}, "height_of_its_Mo_above_the_undisturbed_layer's_highest_heavy_atom_Å": 4.2, "bader_charge_of_the_bound_molecule_e": -0.12, "binding_energy_eV": {"r²SCAN+rVV10": -0.44, "rev-vdW-DF2": -0.34, "optB88-vdW": -0.52, "spread": "0.18 eV (41%)"}, "vibrations": "estimated", "desorption": {"log10_rate_constant_per_second": {"r²SCAN+rVV10": [12.5, "at once", "at once"], "rev-vdW-DF2": ["at once", "at once", "at once"], "optB88-vdW": [11.6, 12.5, "at once"]}}}}, "Si₃N₄": "It wasn't calculated, since this layer isn't shown to stay at any of these temperatures, by any of the methods."}, "precursor_on_a_layer_with_one_molecule_missing": {"Si₃N₄": "It wasn't calculated, since this layer isn't shown to stay at any of these temperatures, by any of the methods."}, "comparison": {"about": "These are calculated steps on ideal slabs, and no forecast of whether or where a film grows, even where the methods agree. A rule that we built on such steps called 22 of 50 published cases of selective deposition rightly (44%), where always saying “no selectivity” gets 25. What follows comes from the same states as the rates above. The precursor's uptake is how often an empty site gains it for at least a second. Where the bound molecule stays that long, every collision is assumed to count, less any that a calculated saddle before that state turns back. Otherwise it's the collisions times the chance of its likeliest reaction that leaves its central atom there. It has a range where a product can fall back or carry that atom off, or where the whole molecule, if it ignored its neighbours, would fill most sites but leaves within a second, as the further step that uses that state up takes a second or no time. Where r²SCAN+rVV10 has a by-product leave within that second, its calculated exit is the further step, and gives no range. By our own criterion the inhibitor stays where a lone molecule takes the layer's form within 100 s at 100 Pa, and then can't return to the gas within a second. A form that loses an H to a metal, or an acidic one to a bare metallic nitride's N or a metal's adsorbed O (whose hop to the metal is assumed), stays instead unless it's over 0.2 eV uphill in free energy, with that H adsorbed or gone as H₂ at 0.1 Pa, and always where we lack the H's energy. The layer is then taken to be complete, unless heat removes one of its molecules, or takes one over the top of a scission on a metal (other than a β hydrogen's), within a second, which may only thin it, and the precursor then has no rate. Nor has it where a form that wouldn't last crosses such a top, or loses one of two fragments other than H, sooner than it returns to the gas. Otherwise, where no form stays the surface is taken to be clean, though a few molecules may still break there, and where only another form does, whose layer wasn't calculated, the precursor has no rate. A layer is full by our own cut-off on what a further molecule gains, and a missing molecule's site is as it was before the inhibitor came. Further bonds, cross-links and reactions of a molecule's leftover ligands are left out, and only a few sorts of loss were searched. A form that has given off a by-product is assumed not to return, though on a hydroxylated oxide it might, by taking a neighbouring OH's proton.", "the_inhibitor's_fate": {"W(110)": {"r²SCAN+rVV10": ["thins or decomposes", "thins or decomposes", "thins or decomposes"], "rev-vdW-DF2": ["thins or decomposes", "thins or decomposes", "thins or decomposes"], "optB88-vdW": ["thins or decomposes", "thins or decomposes", "thins or decomposes"]}, "Si₃N₄": {"r²SCAN+rVV10": ["reacts too slowly to stay", "reacts too slowly to stay", "reacts too slowly to stay"], "rev-vdW-DF2": ["reacts too slowly to stay", "reacts too slowly to stay", "reacts too slowly to stay"], "optB88-vdW": ["reacts too slowly to stay", "reacts too slowly to stay", "reacts too slowly to stay"], "HSE06-D3(BJ)": ["reacts too slowly to stay", "reacts too slowly to stay", "reacts too slowly to stay"], "ωB97M-V": ["reacts too slowly to stay", "reacts too slowly to stay", "reacts too slowly to stay"]}}, "log10_of_the_precursor's_uptake_on_W(110)_over_that_on_Si₃N₄": {"without the inhibitor": {"r²SCAN+rVV10": [11.8, 10.3, 9.3], "rev-vdW-DF2": [13.2, 11.5, 10.3], "optB88-vdW": [10.4, 9.2, 8.4], "spread": [2.8, 2.3, 1.9]}}, "at_250_C": {"the inhibitor": "By r²SCAN+rVV10, on W(110) the inhibitor thins or decomposes, and on Si₃N₄ it reacts too slowly to stay. On W(110) heat breaks up a better-held molecule of the layer in very roughly 10^-6 s (CH₃S* → CH₃* + S*, +0.1 eV), though its fragments may rejoin. What that leaves can differ from the calculated gap.", "without the inhibitor": "By r²SCAN+rVV10, on W(110) the precursor binds by 5.5 eV and stays, and is assumed to be taken up at every collision, which is an upper limit, as any barrier on its way in is left out. On W(110) its bound state already has a bond far longer than in the gas, and so is partly reacted. On Si₃N₄ the precursor is taken up by reacting (Mo(CO)₆ → Mo(CO)₅* + CO), at about 10^-6 s⁻¹. Its calculated uptake is at least tenfold faster on W(110) by all 3 methods."}}, "run_times": {"about": "Measured hours of all the calculations that this pair draws on, most of which other records share. A card is a GPU.", "programs": ["dft", "dft", "PET-MAD-S 1.6.0", "simple-dftd3 1.7"], "r²SCAN+rVV10": {"core_hours": 1188.34}, "rev-vdW-DF2": {"core_hours": 189.1}, "optB88-vdW": {"core_hours": 157.45}, "HSE06-D3(BJ)": {"core_hours": 11.9, "card_hours": 0.09}, "ωB97M-V": {"core_hours": 23.86, "card_hours": 0.15}, "searches, and other runs": {"core_hours": 472.95, "card_hours": 0.24}}}